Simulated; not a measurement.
{"formula": "K6CoS4", "space_group": "P6_3mc", "property": "altermagnetism and spin splitting", "method": {"name": "r²SCAN+rVV10", "program": "dft", "known_error": "Its classing of a given order agreed with a second analysis for all 137 antiferromagnets in our tests, and r²SCAN overstated the largest splitting by 40% in the one metal that we set against photoemission (Yang et al., arXiv:2405.12575)."}, "notes": ["These values belong to the calculated collinear order, which may well not be the real one, and another order would have others.", "In the calculated order, spins are opposed in all of the Co–Co pairs at 6.76 Å and in none at 7.55 Å. The real crystal's pattern can be another.", "A mean splitting is over a k-mesh with points where symmetry allows no splitting, which in our tests made it typically 5% too low, and can hide most of a small one.", "The remaining notes are on the crystal's structure and ground state.", "Without a U, the gap in r²SCAN+rVV10 of a compound with moments on an open d shell can be several times too narrow.", "r²SCAN+rVV10 can choose the wrong magnetic order, or give one to a crystal that really has none."], "structure": {"cell": {"a": 9.71, "c": 7.552}, "sites": [["K", "6c", 0.1467, 0.8533, 0], ["K", "6c", 0.472, 0.528, 0.3195], ["Co", "2b", "1/3", "2/3", 0.7046], ["S", "2b", "1/3", "2/3", 0.0177], ["S", "6c", 0.1992, 0.8008, 0.6071]], "relaxed_in": "r²SCAN+rVV10", "starting_structure": "a calculated one from the Materials Project"}, "values": {"is_altermagnet": true, "largest_spin_moment_within_a_sphere_μB": 2.4, "wave_type": "g", "mean_splitting_in_the_top_1_eV_of_filled_states_eV": 0.001, "mean_splitting_in_the_bottom_1_eV_of_empty_states_eV": 0.001, "largest_splitting_in_those_filled_states_eV": 0.009, "is_clearly_below_other_sorts_of_order": false, "best_other_order_less_best_altermagnet_meV_per_magnetic_atom": 0.1}, "ground_state": {"method": "r²SCAN+rVV10", "program": "dft", "energy_above_hull_meV_per_atom": 0, "magnetic_order": "antiferromagnetic"}, "notes_on_the_results": {"notes": ["It is an altermagnet, of g-wave type. No translation or inversion takes one spin's atoms to the other's, but a sixfold screw rotation does. So the two spins' bands are split, with a sign that changes across four surfaces through Γ. Of the orders that were searched, the best that isn't an altermagnet lies within 0.5 meV per Co of it, which is too close to rank. That compares the best order of each sort on the structure and k-points of the search's rougher runs, and so leaves out what each gains by relaxing. An order that alternates from cell to cell is no altermagnet. For each of the 3 distinct ways to double the cell, the one that is most like this order was also run, with no atom moved from this order's own relaxed structure. The lowest of those, which alternates across the (100) planes, lies within 0.5 meV per Co of it, which is too close to rank. The energy that is given for the best other order counts the lowest of the doubled cells too.", "The splittings leave out spin–orbit coupling, and are between each band and the same band of the other spin at its k-point. The largest splitting found in the top 1 eV of the filled states is 0.009 eV, between −0.63 and −0.62 eV from the valence top, at a point near k = (0.2, 0, 0.33). Bands are paired in order of energy, which understates a splitting where they cross. Here k is in the reciprocal axes of the conventional cell."]}, "run_times": {"this_property": ["r²SCAN+rVV10 single point, 4 runs (spin-polarised): from 25 s (22 atoms, 4×4×4 k-mesh) to 58 s (44 atoms, 32 k-points) on 16 vCPUs (AMD EPYC), summing to 2.8 min."]}}